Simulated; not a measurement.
{"formula": "Cr2MnSi", "space_group": "Immm", "property": "magnetic moments under pressure", "method": {"name": "r²SCAN, from cells of slightly less and more volume with the shape and atoms relaxed, at 0 K", "program": "dft", "known_error": "In our tests of r²SCAN on three strongly magnetic metals, the net moment's fall with pressure was within 12% of the measured one in two of them, but three times too small in YFe₂, and in 29 crystals whose d ln m/d ln V was 1 or more, another meta-GGA found no magnetic order in half, and typically differed by a factor of two in the rest."}, "notes": ["r²SCAN can give V, Cr or Mn moments that are too large, or that the real metal lacks, and may then make it far too soft. In one test, on ten metals in which a third or more of the atoms were of those elements and had at least 1 μB, three bulk moduli were 24 to 43% below the measured ones, and the rest within 18%.", "The remaining notes are on the crystal's structure and ground state.", "r²SCAN puts the magnetic metals Cr, Fe and Co too low in energy beside many of their compounds, so one that has been made can seem unstable, most of all where that element is among its competing phases.", "r²SCAN can give a metal moments that are too large, or that the real one lacks, and can choose the wrong order."], "structure": {"cell": {"a": 2.905, "b": 3.843, "c": 8.078}, "sites": [["Cr", "4i", 0, 0, 0.2465], ["Mn", "2b", 0, 0.5, 0.5], ["Si", "2d", 0.5, 0, 0.5]], "relaxed_in": "r²SCAN", "starting_structure": "a calculated one from the Alexandria database"}, "values": {"log_moment_slope_with_log_volume": 6.54, "hydrostatic_bulk_modulus_GPa": 146}, "ground_state": {"method": "r²SCAN", "program": "dft", "energy_above_hull_meV_per_atom": 121, "magnetic_order": "antiferromagnetic"}, "notes_on_the_results": {"notes": ["With 2% less and more volume (steps of 0.02 in ln V), and the shape and atoms relaxed, in the same magnetic order, the pressure changes by +3.23 and −2.60 GPa, which is a bulk modulus of 146 GPa. Each 1% of volume changes a by 0.41%, b by 0.18% and c by 0.41%.", "The integral of the spin density's size, which is 0.99 μB per atom, changes by −13.12% when squeezed and by +13.05% when stretched, so d ln m/d ln V is 6.54."]}, "run_times": {"this_property": ["r²SCAN relaxation in a fixed cell, 8 runs (8 atoms, 980 k-points, spin-polarised): from 17 s to 30 s (both of those: 3 steps) on 16 vCPUs (Intel Xeon), summing to 3.1 min."]}}